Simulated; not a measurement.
{"film": "amorphous In–Ga–Zn oxide (In:Ga:Zn = 1:4:1)", "defect": "one added O", "series": "Added O atoms in amorphous In–Ga–Zn oxide (In:Ga:Zn = 1:4:1), from site to site", "method": "Plane-wave PAW DFT in our DFT code, at the one k-point (¼, ¼, ¼) and at the film's own fixed lattice. r²SCAN found the structures, with the middle of a smooth cutoff at 330 eV in the searches and then at 540 eV. HSE06, DD-PBE0 and HISS are single points at those structures, at 510 eV. DD-PBE0 has 1/ε∞ = 0.294 of exact exchange, by the film's calculated ε∞, and HISS is a double range-separated hybrid. An even number of electrons was relaxed without spin, and then tested for a lower magnetic state in r²SCAN, but in the hybrids only at a peroxide's saddles with a narrow gap. \"HSE06, relaxed\" is no single point, but has each structure converged again in HSE06. At each charge DFT relaxed starting structures about the site. Where a first round of those gave a form of the wanted sort, with an even number of electrons, a learned potential proposed more. The lowest form of that sort was taken, which needn't be the lowest in the cell. Where hops were searched, it then settled, step by step, into any lower minimum that it reaches with its charge kept, either over less than 0.2 eV or, if that minimum is no hop away, by a way no higher than its lowest hop. The film wasn't annealed about it. At −2 the added O is an oxide ion like the rest, and is taken to be the one that is left over when all O are matched to the perfect film's sites by the least movement. At 0 two O are bonded, as a peroxide. The first starts lay within about 3.5 Å of the chosen O, and were followed wherever they relaxed to. The charge −1, which has one hole within 4.2 Å of the added O, was searched from their forms. A single hole counts as trapped if two atoms have at least 0.45 of its spin in r²SCAN, by Hirshfeld's moments. r²SCAN tends to spread a hole, and to distort the film too little about it. It may find none where a hybrid would, and the hybrids' single points may bind one too weakly. That, or a missed form, would make the correlation energy U too low. So a hole was also relaxed in HSE06 directly, with the metals pushed back from one O near the defect, and the spin set there. It began from r²SCAN's lowest minimum, or from the form with no hole, and r²SCAN's starts may include its result. In \"HSE06, relaxed\", levels and comparisons between sites take the lower of the two forms, unless that hole went over 4.2 Å away. Where it's over 0.1 eV the lower, those comparisons leave out the other methods' values that involve this charge, as a film's means always do. They leave out those values in every method where HSE06's hole didn't stay at the defect, and r²SCAN's lies over 0.2 eV above one that spread or went elsewhere. A formation energy has the Fermi level at the same method's conduction edge, counts O from ½O₂ at rest, and has Kumagai and Oba's correction for a charge's images. A level (q/q′) is the Fermi level at which those charges' lowest forms tie. Unless they say otherwise, levels are counted from the same method's conduction edge in the perfect cell, with its atoms at rest, so a positive one is in the band. The valence edge is that cell's highest filled level, and a level under it means that the holes would rather be in the band. Two charges' forms may lie at different places, and what is calculated from both then includes the energy of that move. The edges are from a 2×2×2 mesh through Γ. Electrons that spread over more than a quarter of the atoms are the band's, and give no value. Atoms' charges and spins, lengths and harmonic wavenumbers are r²SCAN's, the last with all but the defect's own atoms held. A free energy adds the ideal gases, those atoms' modes and an O₂'s spin states, less the chosen O's three modes for each O of the film that those atoms include or replace, and no other change in the film's vibrations or edges. To see whether the glass itself had relaxed, each of r²SCAN's forms was undone and relaxed, which can miss a gain. A form one hop away wasn't, and may include one. It's the end of a hop that was recorded, and others may end lower. In, Ga and Zn count as bonded to O, F or N within 2.65, 2.35 and 2.5 Å, and to Cl within 0.35 more. Two anions are bonded within 2.1 Å, or 2.3 with Cl. A metal's count of O leaves out an added O₂. Its bond to O is broken or made if it passes that length by 0.15 Å on both sides. Coordinates are in Å from the middle of the defect's anions, or from the O that has most of a lone hole, as are a form's distances to the chosen site and to other forms. The film's change leaves out any atom that is added or taken out, with its bonds.", "film's_making": "The film is modelled by 8 cubic, periodic and stoichiometric cells of 174 atoms, with no surface and no hydrogen of their own. A learned potential cooled each from a melt, at 10 K/ps from 1,900 to 700 K, at no pressure. r²SCAN relaxed the cells to zero pressure, though a cube keeps a shear stress of about 1 GPa, and aged them: it put a vacancy (neutral, and +2) or a proton at each O, or a hydride beside each metal atom, relaxed, undid that and relaxed again, and kept any form that was over 0.04 eV lower with no O–O or metal–metal bond. A wider search can still find lower ones. A sputtered or ALD film isn't made so, and its structure may differ.", "known_errors": "At 30 sites of ten such defects in three compositions, r²SCAN's search was repeated with up to twice the starts and other random shakes. Of their 55 forms, 51 kept their energy within 0.05 eV. The other four differed by 0.3 to 0.5 eV (20 to 35% of r²SCAN's mean gap), two each way, so a search can miss a lower form. In cells four times as large, relaxed again in r²SCAN at the lower cutoff and with no new search, 55 formation energies moved by 0.13 eV, and 39 levels by 0.12 (root mean squares; both about 9% of that gap). Those of charged added O, of two holes and of two trapped electrons moved by up to 0.5. At the same structures, 16 r²SCAN levels differed in VASP by 0.04 eV, and 47 formation energies by 0.08 (root mean squares; 3 and 6% of that gap). From each method's conduction edge, 27 two-electron levels of added O, and of N, F or Cl in an O's place, lay on average 0.60 eV higher in r²SCAN than in the RPA with G₀W₀'s edge, and 0.42 higher in HSE06 (20 and 14% of G₀W₀'s gap). DD-PBE0's and HISS's differed from the RPA's by 2 and 4% of it (root mean squares).", "lab_check": "No energy or level of this defect in an amorphous film was compared with a measurement, so those and their trends with composition are unchecked. We found no sound measured energy of a peroxide of In, Ga or Zn. In crystals, the enthalpies of making Li₂O₂, SrO₂ and BaO₂ from their metals' oxides and O₂ were compared with measured ones, at 298 K and with r²SCAN's harmonic modes. HSE06's were too high by 0.29 eV for each added O (a root mean square; 49% of their size), which misses our bar of 0.2 eV, DD-PBE0's by 49%, HISS's by 41% and r²SCAN's by 27%. HSE06's changes between metals were off by 17% of the measured changes, within our bar of 50%. HSE06's gap of amorphous InGaZnO₄ is 21% under measured ones, and DD-PBE0's and HISS's are 8 to 9% over.", "cell": {"atoms": "In12 Ga48 Zn12 O102", "side_Å": 12.89, "film's_density_g/cm³": 5.53}, "site": "cell 7, site 161, an O that was chosen at random, apart from its cell's others", "cell's_gap_eV": {"r²SCAN": 1.79, "HSE06": 2.99, "DD-PBE0": 4.14, "HISS": 3.94, "HSE06, relaxed": 3.04}, "calculated_static_permittivity_in_the_correction": 11.9, "charges": [{"charge": "0", "starting_structures": "48", "it_is": "a peroxide ion", "bonds": ["O–O at 1.467 Å"], "its_anions": [{"atom": "O", "its_metals_(and_how_many_O_each_has)": "Ga at 1.90 Å (5 O), Zn at 2.00 Å (4 O)", "Bader_charge_e": -0.71}, {"atom": "O", "its_metals_(and_how_many_O_each_has)": "Ga at 2.00 Å (5 O), Ga at 2.18 Å (5 O)", "Bader_charge_e": -0.71}], "from_the_chosen_site_Å": 3.71, "film's_change": {"furthest_move": "O by 0.77 Å", "move_over_0.5_Å": "3 O and 1 Zn", "bonds_broken": "1 In–O and 1 Ga–O", "bonds_made": "2 Ga–O and 1 Zn–O"}, "atoms_within_3.5_Å_xyz": "O -0.08 -0.22 0.70; O 0.08 0.22 -0.70; Ga 1.17 -1.55 1.23; Zn -1.83 -1.19 0.77; Ga 0.60 -1.25 -1.94; Ga -1.76 0.58 -1.80; O 0.77 -2.56 -0.64; O -2.78 0.15 -0.24; O -1.06 -0.90 -2.71; O -0.45 2.97 0.55; O 2.83 -0.83 0.82; O 2.29 -0.46 -2.15; O -1.04 2.27 -2.14; In 3.16 0.72 -0.63; O 2.05 2.41 -1.17; O 0.82 -1.10 3.15; O -1.58 -1.71 2.54; Zn 1.54 3.01 0.69", "its_own_atoms'_wavenumbers_cm⁻¹": [915, 542, 414, 337, 311, 286], "formation_energy_eV": {"r²SCAN": 1.05, "HSE06": 1.34, "DD-PBE0": 1.4, "HISS": 1.51, "HSE06, relaxed": 1.33}, "to_add_for_a_free_energy_eV": {"against": "0.2 bar of O₂"}}, {"charge": "−1", "starting_structures": "14, of which 7 spread the hole over many atoms", "its_anions": [{"atom": "O", "its_metals_(and_how_many_O_each_has)": "Ga at 1.96 Å (6 O), Zn at 1.98 Å (4 O), Ga at 2.04 Å (5 O), Ga at 2.11 Å (5 O)", "Bader_charge_e": -1.31}], "atoms_with_at_least_0.1_of_the_hole's_spin": [{"atom": "O", "its_metals_(and_how_many_O_each_has)": "Ga at 1.97 Å (5 O), Zn at 1.97 Å (4 O), Ga at 2.33 Å (5 O)", "Bader_charge_e": -0.87, "spin": 0.7, "is_the_defect's_own_atom": false}, {"atom": "O", "its_metals_(and_how_many_O_each_has)": "Ga at 1.90 Å (4 O), Ga at 1.94 Å (5 O), Ga at 1.95 Å (5 O)", "Bader_charge_e": -1.26, "spin": 0.14, "from_the_first_Å": 2.46, "is_the_defect's_own_atom": false}], "from_the_chosen_site_Å": 6.05, "film's_change": {"furthest_move": "Zn by 0.64 Å", "move_over_0.5_Å": "1 Zn", "bonds_broken": "1 Zn–O"}, "atoms_within_3.5_Å_xyz": "O 0.00 0.00 0.00; Ga 0.93 -0.68 1.59; Zn 1.56 0.59 -1.07; Ga -1.33 -1.53 -0.17; Ga -0.83 1.62 1.06; O -0.74 -1.67 1.70; O 0.21 0.90 2.44; O -2.43 1.01 0.20; O -1.61 -0.92 -1.96; O 2.64 0.16 0.58; O 1.56 -2.31 0.45; O 0.20 2.82 0.12; Ga -2.16 0.81 -1.71; O 0.98 -0.02 -2.85; O -0.69 1.75 -2.47; O -0.85 -3.29 -0.67", "formation_energy_eV": {"r²SCAN": -0.58, "HSE06": -0.44, "DD-PBE0": -0.97, "HISS": -1.0, "HSE06, relaxed": -0.48}, "of_which_the_images'_correction_in_r²SCAN_eV": 0.14, "the_hole_as_it_relaxed_in_HSE06_directly,_with_that_method's_lengths_and_spins": {"its_anions": [{"atom": "O", "its_metals_(and_how_many_O_each_has)": "Ga at 1.95 Å (6 O), Zn at 1.98 Å (4 O), Ga at 2.03 Å (5 O), Ga at 2.09 Å (5 O)"}], "atoms_with_at_least_0.1_of_the_hole's_spin": [{"atom": "O", "its_metals_(and_how_many_O_each_has)": "Ga at 1.97 Å (5 O), Zn at 2.00 Å (4 O)", "spin": 0.8, "is_the_defect's_own_atom": false}, {"atom": "O", "its_metals_(and_how_many_O_each_has)": "Ga at 1.89 Å (4 O), Ga at 1.94 Å (4 O), Ga at 1.94 Å (5 O)", "spin": 0.1, "from_the_first_Å": 2.5, "is_the_defect's_own_atom": false}], "from_the_chosen_site_Å": 6.03, "from_the_other_charges'_forms_Å": {"0": 5.5, "−2": 0.0}, "film's_change": {"furthest_move": "Zn by 0.68 Å", "move_over_0.5_Å": "1 Zn", "bonds_broken": "1 Zn–O"}, "formation_energy_eV": {"HSE06, relaxed": -0.48}}}, {"charge": "−2", "starting_structures": "39", "it_is": "an oxide ion", "its_anions": [{"atom": "O", "its_metals_(and_how_many_O_each_has)": "Zn at 1.93 Å (4 O), Ga at 1.96 Å (6 O), Ga at 2.04 Å (5 O), Ga at 2.09 Å (5 O)", "Bader_charge_e": -1.32}], "from_the_chosen_site_Å": 6.0, "film's_change": {"furthest_move": "Ga by 0.99 Å", "move_over_0.5_Å": "2 Ga and 1 Zn", "bonds_broken": "2 Ga–O and 1 Zn–O", "bonds_made": "2 Ga–O"}, "atoms_within_3.5_Å_xyz": "O 0.00 0.00 0.00; Zn 1.50 0.53 -1.09; Ga 0.94 -0.70 1.57; Ga -1.27 -1.57 -0.22; Ga -0.84 1.60 1.07; O -0.74 -1.68 1.67; O 0.22 0.88 2.43; O -2.43 0.99 0.17; O -1.42 -0.90 -2.02; O 2.64 0.11 0.57; O 1.56 -2.34 0.41; Ga -2.13 0.78 -1.72; O 0.08 2.88 0.14; O -0.76 1.82 -2.46; O 1.34 0.07 -3.05; O -0.81 -3.33 -0.71", "its_own_atoms'_wavenumbers_cm⁻¹": [566, 501, 404], "formation_energy_eV": {"r²SCAN": -2.26, "HSE06": -2.51, "DD-PBE0": -3.54, "HISS": -3.56, "HSE06, relaxed": -2.59}, "of_which_the_images'_correction_in_r²SCAN_eV": 0.41, "to_add_for_a_free_energy_eV": {"against": "0.2 bar of O₂", "100 °C": 0.4}}], "between_the_charges'_forms_in_r²SCAN_Å": {"0 and −1": 5.5, "0 and −2": 5.5, "−1 and −2": 0.1}, "levels_from_the_conduction_edge_eV": {"(0/−2)": {"r²SCAN": -1.66, "HSE06": -1.93, "DD-PBE0": -2.47, "HISS": -2.54, "HSE06, relaxed": -1.96}, "(0/−1)": {"r²SCAN": -1.64, "HSE06": -1.78, "DD-PBE0": -2.37, "HISS": -2.52, "HSE06, relaxed": -1.81}, "(−1/−2)": {"r²SCAN": -1.68, "HSE06": -2.08, "DD-PBE0": -2.57, "HISS": -2.56, "HSE06, relaxed": -2.1}}, "those_levels_over_the_valence_edge_eV": {"(0/−2)": {"r²SCAN": 0.13, "HSE06": 1.06, "DD-PBE0": 1.68, "HISS": 1.4, "HSE06, relaxed": 1.08}, "(0/−1)": {"r²SCAN": 0.15, "HSE06": 1.21, "DD-PBE0": 1.78, "HISS": 1.42, "HSE06, relaxed": 1.23}, "(−1/−2)": {"r²SCAN": 0.11, "HSE06": 0.92, "DD-PBE0": 1.57, "HISS": 1.38, "HSE06, relaxed": 0.94}}, "correlation_energy_U,_the_second_electron's_level_less_the_first's_eV": {"r²SCAN": -0.04, "HSE06": -0.3, "DD-PBE0": -0.2, "HISS": -0.04, "HSE06, relaxed": -0.29}, "stablest_of_these_charges_at_the_conduction_edge,_before_any_hop": {"r²SCAN": "−2", "HSE06": "−2", "DD-PBE0": "−2", "HISS": "−2", "HSE06, relaxed": "−2"}, "those_methods_agree_on_it": true, "notes": ["At charge −2, this is the form into which it settled while its hops were searched, 0.26 eV under the first search's lowest in r²SCAN.", "At charge −2, the film doesn't go back once the defect is undone, but in r²SCAN stays 0.13 eV over where it began.", "At charge −1, r²SCAN's search also reached a form that is 0.15 eV lower, but isn't counted, as it spreads its hole over many atoms."], "note_on_the_runs": "A run of rough relaxations has up to four, with the time of all and the steps of the longest.", "run_times": ["rough r²SCAN relaxations of a search, in our DFT code, 43 runs (174 to 175 atoms): 105 to 3,694 s each on 4 vCPUs (AMD EPYC, AMD EPYC 9755, Intel Xeon).", "relaxations with a learned potential, and not DFT, 2 runs (175 atoms): 5 to 7 s each on one shared H100.", "r²SCAN relaxation and single point, in our DFT code, 6 runs (174 to 175 atoms): 210 to 457 s each on 8 vCPUs (AMD EPYC, AMD EPYC 9755, Intel Xeon).", "single points in HSE06, DD-PBE0, HISS, with the search for lower states, in our DFT code, 4 runs (175 atoms): 39 to 103 s each on one H100.", "HSE06 relaxation and single point, in our DFT code, 7 runs (175 atoms): 21 to 105 s each on one H100.", "r²SCAN force constants by finite differences, in our DFT code, 4 runs (174 to 175 atoms): 237 to 607 s each on 8 vCPUs (AMD EPYC, AMD EPYC 9755, Intel Xeon).", "the molecule O₂ in each method, in our DFT code (2 atoms): 68 s on one H200.", "rough r²SCAN relaxations of a search, in our DFT code (174 atoms): 8 s on one H200.", "r²SCAN relaxation and single point, in our DFT code (174 atoms): 13 s on one H200.", "single points in HSE06, DD-PBE0, HISS, with the search for lower states, in our DFT code (174 atoms): 37 s on one H200.", "HSE06 relaxation and single point, in our DFT code (174 atoms): 23 s on one H200.", "single points in r²SCAN, HSE06, DD-PBE0, HISS, with the search for lower states, in our DFT code (174 atoms): 114 s on one H200.", "single points in HSE06, with the search for lower states, in our DFT code (174 atoms): 35 s on one H200."]}